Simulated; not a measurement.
{"formula": "Na2PbPuS4", "space_group": "P2/m", "property": "refractive index and optical absorption", "method": {"name": "r²SCAN by independent particles, moved to HSE06's gap, without excitons, local fields, phonons or spin–orbit coupling", "program": "dft", "known_error": "We have no test on magnets, and in our tests on 54 other crystals with direct gaps over 1.2 eV, it missed the refractive index measured below the gap by 3% on average."}, "notes": ["Spin–orbit coupling, which is left out, splits a partly filled f shell, and may change the gap and this spectrum markedly.", "The onsets share the error of HSE06's gap. We have no test on such magnets, and in our tests on four magnetic dioxides of actinides HSE06 missed the measured gap by 0.3 eV on average.", "The remaining notes are on the crystal's structure and ground state.", "A partly filled 5f shell has several states in r²SCAN, and a calculation can end in one that is up to 0.1 eV per atom above the lowest, with another gap and another ranking of the magnetic orders.", "r²SCAN puts the filled 5f levels of plutonium too high and the empty ones too low, so the real gap may be much wider than r²SCAN's.", "r²SCAN can choose the wrong magnetic order, or give one to a crystal that really has none."], "caution": "Some of these results are doubtful; see the notes after them.", "values": {"refractive_index_at_long_wavelengths": 2.63, "electronic_permittivity": 6.95, "refractive_index_at_589_nm": 2.72, "refractive_index_at_589_nm_by_polarisation": {"along b": 2.5, "at 30° from a": 2.5, "at 10° from c": 3.16}, "birefringence_at_long_wavelengths": 0.418, "birefringence_at_589_nm": 0.658, "abbe_number": null, "onset_of_direct_absorption_at_1_per_μm_eV": 1.17, "onset_above_band_gap_eV": 0.36, "onset_of_direct_absorption_at_10_per_μm_eV": 2.96, "direct_absorption_at_589_nm_per_μm": 7.8, "efficiency_of_an_ideal_solar_cell_0.5_μm_thick_by_direct_absorption_percent": 20.0}, "structure": {"cell": {"a": 6.971, "b": 4.098, "c": 7.187, "beta": 109.56}, "sites": [["Na", "1a", 0, 0, 0], ["Na", "1f", 0, 0.5, 0.5], ["Pb", "1e", 0.5, 0.5, 0], ["Pu", "1g", 0.5, 0, 0.5], ["S", "2m", 0.266, 0, 0.7272], ["S", "2n", 0.2714, 0.5, 0.2752]], "relaxed_in": "r²SCAN", "starting_structure": "a calculated one from the Alexandria database"}, "ground_state": {"method": "r²SCAN", "program": "dft", "energy_above_hull_meV_per_atom": 20, "magnetic_order": "antiferromagnetic"}, "notes_on_the_results": {"notes": ["Every transition is moved up by 0.53 eV, which makes the least direct gap 1.00 eV, as in HSE06. The band gap in HSE06 is 0.82 eV, and without phonons nothing is absorbed between the two.", "The transition across r²SCAN's least direct gap is forbidden or nearly so: its Kane energy 2|p|²/m is under 0.01 eV. No transition at that point up to 3.0 eV higher has a mean Kane energy of 1 eV.", "Some polarisation reaches 1 per μm at 1.16 eV, and at 1.31 eV all of them do, a spread of 0.15 eV. The first polarisation lies along c and the last nearly perpendicular to the bc plane, 87° apart.", "Up to 8 eV, the mean ε₂, smoothed by 0.1 eV, has peaks of 2.4 at 1.6 eV, 10 at 5.3 eV and 9.8 at 5.9 eV.", "Light of 589 nm lies above the direct gap, so the index there is the real part of a complex one, which we haven't tested and which can change fast with the wavelength. The mean index rises by 0.0373 from 656 to 486 nm, for an Abbe number of 46.1, which doesn't count, since the crystal absorbs at or near those wavelengths.", "The mean indices, the absorption, its onsets and the efficiency are from n and k averaged over the three principal polarisations, whose permittivities are the eigenvalues of the complex tensor. The electronic permittivity is the mean of those eigenvalues in the static limit, and so needn't be the mean index squared. At 589 nm the three polarisations have indices of 2.50, 2.50 and 3.16, and coefficients 4πk/λ of 7.8, 2.4 and 13 per μm. The onsets that are given for single polarisations are for linear ones, which needn't be these. Where the polarisations differ much, a real film or powder can be far from their mean, depending on its grains' size and orientation.", "Sunlight (AM1.5G) offers 53.4 mA/cm² above the band gap of 0.82 eV, of which a film 500 nm thick on a mirror, with no reflection at its front, absorbs 41.4 by direct transitions. With only the radiative loss of a perfect absorber with that gap, a film's efficiency would be 20.0%. That is as uncertain as the absorption near the edge.", "The shift exceeds the gap that it corrects, so the strength of the absorption near the edge is uncertain. Where that absorption is strong, the index is uncertain too, even at long wavelengths. In a magnet one shift for all transitions is crude, and those within an ion's own shell, which colour many such crystals, are missing. With Pb and Pu, spin–orbit coupling could lower the edge by anything from almost nothing to about 1.2 eV, and no value from this spectrum is corrected for that. If p, d or f levels of Pb and Pu form a band edge, spin–orbit coupling mixes them, which can brighten a weak or forbidden transition, though not one that parity forbids, and can shrink the spread between polarisations. r²SCAN misplaces the f levels of Pu, so the transitions from or to them are unreliable.", "The remaining notes are on the crystal's structure and ground state.", "The ground state's moments on plutonium are the spins alone, without the orbital moments that spin–orbit coupling brings. The real moments on plutonium, and their order, may be quite different, or they may vanish."]}, "run_times": {"this_property": ["HSE06 single point with band energies, 2 runs (16 atoms, 18 k-points, bands at 7 k-points, spin-polarised): 6.7 to 22 min each on 16 vCPUs (Intel Xeon).", "PBEsol+U single point, 2 runs (16 atoms, 8 k-points, spin-polarised): 18 to 19 s each on 4 vCPUs (Intel Xeon).", "PBEsol+U search for the lowest filling of the orbitals (16 atoms, 8 k-points, spin-polarised, light settings): 60 s on 4 vCPUs (Intel Xeon).", "r²SCAN single point with independent-particle optics, 2 runs (16 atoms, 120 k-points, spin-polarised): 51 s (1 k-point for the optics, 45 empty bands) and 9.9 min (96 empty bands, k·p interpolation between the k-points) on 16 vCPUs (Intel Xeon).", "Together these used 11 vCPU-hours."]}}